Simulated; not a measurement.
{"property": "core-level binding energies and their shifts (XPS)", "surface": "α-cristobalite SiO₂(101) with 4.9 single silanols per nm²", "species": "What this step leaves on the surface.", "step": "Later ligand exchange, on α-cristobalite SiO₂(101) with 4.9 single silanols per nm²: first BCl₃ binds at O–H and loses Cl as HCl; and in this step the grafted group loses Cl as HCl to another O–H", "equation": "O–H* + O–BCl₂* → (O)₂BCl* + HCl", "notation": "A star marks what is bound to the surface. The atoms before a grafted atom count the surface's hydrogens that its ligands have taken, and it may be bonded to more.", "molecules": ["BCl₃, boron trichloride", "HCl, hydrogen chloride"], "structure_from": "r²SCAN+rVV10 in our DFT code relaxed it, after a search with a learned potential. In that functional the step's energy is +0.52 eV, where a negative one is downhill. That doesn't show that the step occurs, and the product may have lower forms.", "series": ["Core levels after a step on several surfaces: first BCl₃ binds at X–H and loses Cl as HCl; and in this step the grafted group loses Cl as HCl to another X–H, changing the surface", "Core levels after a step on α-cristobalite SiO₂(101) with 4.9 single silanols per nm²: first MCl₃ binds at O–H and loses Cl as HCl; and in this step the grafted group loses Cl as HCl to another O–H, changing the central atom M", "Core levels after a step on α-cristobalite SiO₂(101) with 4.9 single silanols per nm²: BCl₃ loses one Cl after another, the first as it arrives from the gas, changing the number of ligands already lost"], "slab": "The slab was cut from the bulk crystal, with two sheets of tetrahedra. Its lowest layers are held at the bulk's places, and their cut bonds are capped with H. Its top was annealed with the learned potential PET-MAD-S 1.6, and r²SCAN+rVV10 then chose among several forms. Here its cell has 64 O, 32 Si, 14 H, B and Cl in all, on 1.63 nm², which makes 0.61 of the added species per nm².", "definition": "A binding energy is the energy that takes one electron out of that atom's core shell, with the other electrons relaxed and the nuclei held, as in the main line of an X-ray photoelectron spectrum (XPS). It counts from the clean face's vacuum level, with the substrate's own lines held where they are on the clean face, as spectra are aligned in practice. A measured spectrum counts from the sample's Fermi level, and so lies several eV lower, so it's the distances between the lines here, the substrate's included, that compare with one. A shift is this line less the other, so that a positive one is a higher binding energy. Its initial-state part is the change in the depth of the shell's Kohn–Sham level without a hole, and its final-state part is the rest, which is negative where the hole is better screened. Satellites, multiplets and vibrations are left out.", "method": "Plane-wave PAW DFT in VASP 6.6.1, in r²SCAN, HSE06 and PBEsol, all on that one structure, with a cutoff of 450 eV, real-space projectors, Gaussian smearing of 0.05 eV, the Γ point, and the Coulomb kernel cut off across the vacuum. The PAW files are O, Si_GW, H, B and Cl_GW. Each energy is the difference of two self-consistent total energies, with and without the hole (ΔSCF). The hole is spherical and has no spin, and the rest of the core is frozen. The runs have no spin. The electron leaves the slab. Our own classical correction turns the thin slab, with a hole in every cell, into a thick solid with one hole. It treats the hole as a charge in a layered dielectric (after Komsa and Pasquarello, Phys. Rev. Lett. 110, 095505, 2013), whose permittivity is the slab's own answer to a field in r²SCAN. With a hole the bands' fillings are held, with few or no empty bands, so VASP's warnings of too few bands and of their order are expected. The energy is minimised until a step gains under 3 meV, or for at most 16 steps (twice, if those still gain over 30), in PBEsol from the ground state's orbitals, and then in each other functional from the last one's. That aims at the state which grows out of the ground state, though where the hole pulls an empty level down, electrons can drift into it. Charges are Bader's, from critic2, and count the hole's own. They're only a rough guide to a shift, since a hole makes its atom's basin swell, and the border between two atoms of one element moves easily. So a species' gain of Bader electrons overstates what the hole draws from the slab, most of all where its atom is bonded to the surface. A bond here is a distance within about 0.4 Å of the sum of two covalent radii.", "scale": "The calculation gives only differences, so each functional is made to match one measured line of each element, which no shift depends on: B 1s at 199.98 eV in BCl3 gas (as given by Beach, 1985); Cl 2p3/2 at 207.39 eV in HCl gas (as given by Beach, 1985); O 1s at 539.9 eV in H2O gas (as given by Ozaki et al., 2016); Si 2p3/2 at 107.1 eV in SiH4 gas (our estimate from the 107.3 eV that Ozaki et al., 2016 give for Si 2p, which we take for the doublet's centre).", "known_errors": "Our lab check was on OH, water and small molecules on oxides, half of them on TiO₂. r²SCAN missed 14 measured shifts between two lines of one element in one sample by 0.30 eV on average, or 11% of their mean size (HSE06 by 0.31 eV and PBEsol by 0.29 eV), and by 1.1 at most, and had the right sign in 14 of the 14 of 0.2 eV or more. It missed 4 distances between lines of unlike elements by 0.34 eV on average, or 0.16% (HSE06 by 0.26 eV and PBEsol by 0.53 eV), and by 0.5 at most. That met our own marks. It had no case like this one, with such a species on this sort of substrate, so these values' errors may be larger. On the molecules by which we chose the PAW files, r²SCAN's shifts differed on average from those of all-electron PySCF, whose whole core relaxes, by 0.10 eV for B (3%; 5 molecules; 0.12 eV in the final-state part alone), 0.09 eV for Cl (3%; 7 molecules; 0.03 eV in the final-state part alone), 0.03 eV for O (2%; 8 molecules; 0.05 eV in the final-state part alone) and 0.18 eV for Si (7%; 6 molecules; 0.11 eV in the final-state part alone). In tests on a few insulators and semiconductors, a line moved by 0.03 eV on average and 0.16 at most with the holes twice as far apart, at the same coverage (21 holes, in PBEsol); by 0.03 eV on average and 0.10 at most with a thicker slab (9 holes, in PBEsol); by 0.01 eV on average and 0.08 at most with a finer k-mesh (15 holes, in PBEsol); by 0.03 eV on average and 0.13 at most with a cutoff of 600 eV and exact projectors (9 holes, in r²SCAN). Between our thin slabs of one compound, the distance of the substrate's own lines from each other varies by up to about 0.4 eV (0.7 in SrTiO₃). No shift of a surface species from a free molecule was checked against measurements, and such a one also has the error of the face's vacuum level. The lines are for this coverage, and include the field of the species in the other cells. In three PBEsol tests outside metals, a quarter of the coverage moved a line by 0.14 to 0.37 eV, or 14 to 27% of the species' change to the vacuum level. A line also depends on its structure: bonds 0.02 Å shorter moved one molecule's Hf 4f by 0.22 eV.", "substrate": {"about": "Its own lines are of a hole on one atom near the clean slab's middle, which is only 4 Å under its outermost atoms, moved by their initial-state shifts to the mean of that element's atoms there.", "binding_energy_eV": {"Si 2p3/2": {"r²SCAN": 108.64, "HSE06": 108.69, "PBEsol": 108.4}, "O 1s": {"r²SCAN": 537.97, "HSE06": 537.95, "PBEsol": 537.94}}, "electronic_permittivity_in_the_slab's_middle_in_r²SCAN": 2.2, "change_of_the_vacuum_level_from_the_clean_face's_in_r²SCAN_eV": 0.13}, "lines": [{"line": "B 1s", "atom": "B1", "which_is": "B in BCl, bonded to Cl, and to 2 O of the surface", "atoms_like_it_with_itself": 1, "bond_lengths_ang": {"Cl": [1.79], "surface O": [1.36, 1.36]}, "height_over_the_clean_face's_outermost_heavy_atom_ang": 0.3, "binding_energy_eV": {"r²SCAN": 199.39, "HSE06": 199.36, "PBEsol": 199.3}, "shifts": [{"from": "free BCl3's B bonded to 3 Cl", "eV": {"r²SCAN": -0.59, "HSE06": -0.62, "PBEsol": -0.68}, "initial-state_part_in_r²SCAN_eV": -0.43, "final-state_part_in_r²SCAN_eV": -0.16}], "in_r²SCAN": {"bader_charge_without_and_with_the_hole_e": [2.3, 1.71], "species'_gain_of_bader_electrons_with_the_hole": 0.85, "correction_for_the_hole's_images_already_included_eV": 2.09}}, {"line": "Cl 2p3/2", "atom": "Cl2", "which_is": "Cl in BCl, bonded to B", "atoms_like_it_with_itself": 1, "bond_lengths_ang": {"B": [1.79]}, "hydrogen_bonds": ["accepted from O, 2.52 Å from the H"], "height_over_the_clean_face's_outermost_heavy_atom_ang": 1.9, "binding_energy_eV": {"r²SCAN": 205.86, "HSE06": 205.88, "PBEsol": 205.84}, "shifts": [{"from": "free BCl3's Cl bonded to B", "eV": {"r²SCAN": -1.02, "HSE06": -1.01, "PBEsol": -1.02}, "initial-state_part_in_r²SCAN_eV": -0.42, "final-state_part_in_r²SCAN_eV": -0.6}], "in_r²SCAN": {"bader_charge_without_and_with_the_hole_e": [-0.71, 0.07], "species'_gain_of_bader_electrons_with_the_hole": 0.19, "correction_for_the_hole's_images_already_included_eV": 2.2}}, {"line": "O 1s", "atom": "O3", "which_is": "surface O bonded to Si, and to B of the species", "atoms_like_it_with_itself": 2, "bond_lengths_ang": {"Si": [1.64], "species B": [1.36]}, "height_over_the_clean_face's_outermost_heavy_atom_ang": -0.1, "binding_energy_eV": {"r²SCAN": 538.41, "HSE06": 538.41, "PBEsol": 538.41}, "shifts": [{"from": "the substrate's own line", "eV": {"r²SCAN": 0.44, "HSE06": 0.46, "PBEsol": 0.47}, "initial-state_part_in_r²SCAN_eV": 0.31, "final-state_part_in_r²SCAN_eV": 0.13}], "in_r²SCAN": {"bader_charge_without_and_with_the_hole_e": [-1.6, -0.9], "range_of_the_like_atoms'_initial-state_shifts_from_this_one_eV": [0.0, 0.21], "correction_for_the_hole's_images_already_included_eV": 2.04}}], "agreement_of_the_functionals": {"shifts_whose_sign_they_agree_on": 3, "shifts_whose_sign_they_disagree_on": 0, "their_mean_span": "0.04 eV, or 6% of the shifts' mean size"}, "clean_face's_top_atoms'_binding_energies_in_r²SCAN_eV": ["O bonded to H and Si, 0.3 Å deep: 538.52", "O bonded to 2 Si, 1.3 Å deep: 538.13", "O bonded to 2 Si, 1.9 Å deep: 538.04", "O bonded to 2 Si, 2.9 Å deep: 537.98"], "structure": {"about": "In Å, with z along the outward normal. The atoms with lines are numbered, and the rest of the species and the slab's nearest atoms follow.", "cell_ang": [[12.857, 0.0, 0.0], [-2.052, 12.692, 0.0], [0.0, 0.0, 21.0]], "atoms": ["B1 0.00 0.00 0.00", "Cl2 -0.32 0.81 1.56", "O3 1.30 -0.05 -0.41", "O -1.09 -0.46 -0.66", "Si 1.92 0.64 -1.76", "O 0.70 1.62 -2.20", "H -1.46 2.64 0.24", "O 2.21 -0.52 -2.85", "O 3.24 1.55 -1.58", "Si -1.66 -1.03 -2.08", "O -1.25 0.07 -3.19", "O -2.12 3.12 -0.28", "O -0.94 -2.44 -2.34"]}, "run_times": ["the ground state of a slab in VASP, in PBEsol and then r²SCAN and then HSE06, with its answer to a field (112 atoms): 1,492 s on 16 vCPUs (AMD EPYC).", "a core hole of a slab in VASP, in PBEsol and then r²SCAN and then HSE06, 3 runs (112 atoms): 529 to 699 s each on 16 vCPUs (AMD EPYC, Intel Xeon)."]}